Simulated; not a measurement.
{"formula": "Cs2Tl2SnBr6", "space_group": "C2/m", "property": "spin–orbit splittings at the band edges", "method": {"name": "r²SCAN with spin–orbit coupling", "program": "dft", "known_error": "In our tests on 11 semiconductors with no atom heavier than tellurium, r²SCAN's split-off energies were typically 5% under the measured ones (in Carrier and Wei, arXiv:cond-mat/0403409), while its gaps are usually too narrow, and its spin splittings have had only one test against measurement (Sakano et al., arXiv:1205.3005)."}, "notes": ["The bands, and so the gap, were made self-consistent with spin–orbit coupling, with no atom moved.", "The crystal has an inversion, which with time reversal keeps every level twofold, so no band's spins are split.", "Coordinates of k are in the reciprocal axes of the conventional cell.", "The remaining notes are on the crystal's structure and ground state.", "Without spin–orbit coupling, the gap in r²SCAN+rVV10 of a halide of Tl or Pb is typically about 10% too narrow.", "With spin–orbit coupling a gap in r²SCAN+rVV10 is usually too narrow, so it needn't be nearer the real one than the gap without."], "values": {"r²SCAN_gap_without_the_coupling_eV": 2.84, "r²SCAN_gap_with_the_coupling_eV": 2.58, "valence_top_at": "near k = (0, 0.67, 0)", "conduction_bottom_at": "zone-boundary point k = (0, 1, 0)", "valence_spin_splitting_meV": 0, "valence_spin_splitting_coefficient_α_eV_Å": 0, "conduction_spin_splitting_meV": 0, "conduction_spin_splitting_coefficient_α_eV_Å": 0}, "structure": {"cell": {"a": 9.081, "b": 14.183, "c": 7.344, "beta": 112.31}, "sites": [["Cs", "4g", 0, 0.346, 0], ["Tl", "4h", 0, 0.1826, 0.5], ["Sn", "2a", 0, 0, 0], ["Br", "4i", 0.1845, 0, 0.7406], ["Br", "8j", 0.2248, 0.1476, 0.2472]], "relaxed_in": "r²SCAN+rVV10", "starting_structure": "a calculated one from the Alexandria database"}, "ground_state": {"method": "r²SCAN+rVV10", "program": "dft", "energy_above_hull_meV_per_atom": 65, "magnetic_order": "none"}, "notes_on_the_results": {"notes": ["Without the coupling, neither edge is a threefold level that lies clear of the other bands, so no split-off energy is given."]}, "run_times": {"this_property": ["r²SCAN single point, 2 runs (11 atoms): 12 s (3×3×3 k-mesh) and 30 s (96 k-points) on 4 vCPUs (Intel Xeon).", "r²SCAN single point with band energies (11 atoms, 3×3×3 k-mesh, bands at 79 k-points): 11 s on 16 vCPUs (Intel Xeon).", "r²SCAN single point with band energies, 2 runs (11 atoms, 3×3×3 k-mesh): 19 s (bands at 17 k-points) and 27 s (bands at 33 k-points) on 4 vCPUs (Intel Xeon).", "r²SCAN+SOC single point with band energies (11 atoms, 3×3×3 k-mesh, with a search for the band edges over many further k-points): 12 s on 16 vCPUs (Intel Xeon).", "Together these used 12 vCPU-minutes."]}}